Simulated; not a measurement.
{"formula": "Cu3AsS4", "space_group": "I-42m", "property": "orbital make-up of the electronic states", "method": {"name": "r²SCAN, with Löwdin's projections of the states", "program": "our DFT code", "known_error": "In our tests on 61 crystals, our DFT code and VASP agreed within 0.05 eV on a centre and 1 point on a share nine times in ten, but another choice of orbitals often changes a share by 10 to 60% of itself, and typically moves a centre by 0.1 eV, or by 0.3 for an early metal's d and 0.7 for a metal's p."}, "notes": ["Our DFT code projects the states on free atoms' orbitals, made orthogonal by Löwdin's method, and our own script averages over energy, so counts and shares are approximate.", "A shell's centre is the mean energy of the middle 80% of its filled states, over all its element's atoms, and its marks are the means around their 10% and 90% points. Its count includes its share of the bonds, so a formally empty shell has one too.", "Energies are from the Fermi level, and states are counted down to −12 eV, or −17 for As 4s, As 4p and S 3p. A shell may have gaps between its marks, so its centre is a mean and needn't be a level. Weight in a distant band can pull a mark far out, and the centre too.", "Densities of states are of both spins, and are converged to about 5%, except beside narrow peaks and in dips. Those at the Fermi level are averaged over about 0.1 eV, so beside a steep edge they take in its tail.", "The rest of the states lies in shells that aren't named, such as most elements' outer s, or in no orbital, as between the atoms. Most metals' empty p shells aren't projected on, so their neighbours' counts and shares take in part of that weight.", "The remaining notes are on the crystal's structure and ground state.", "r²SCAN puts Cu's and Ag's filled d levels too high, so such a compound's gap is typically 0.6 to 1.1 eV too narrow, and can close."], "structure": {"cell": {"a": 5.258, "c": 10.481}, "sites": [["Cu", "2a", 0, 0, 0], ["Cu", "4d", 0, 0.5, 0.25], ["As", "2b", 0, 0, 0.5], ["S", "8i", 0.2531, 0.2531, 0.1258]], "relaxed_in": "r²SCAN", "starting_structure": "a calculated one from the Materials Cloud three-dimensional crystals database, as copied in the data set Massive Atomic Diversity"}, "values": {"filled_shells": {"Cu 3d": {"electrons_per_atom": 9.7, "centre_eV": -2.42, "lower_mark_eV": -4.5, "upper_mark_eV": -1.1}, "As 4s": {"electrons_per_atom": 1.6, "centre_eV": -13.36, "lower_mark_eV": -16.5, "upper_mark_eV": -6.5}, "As 4p": {"electrons_per_atom": 2.7, "centre_eV": null, "lower_mark_eV": null, "upper_mark_eV": -2.5}, "S 3p": {"electrons_per_atom": 4.7, "centre_eV": -4.55, "lower_mark_eV": -7.0, "upper_mark_eV": -1.0}}, "states_at_the_fermi_level_per_eV_per_atom": 0.033, "mean_states_per_eV_per_atom_in_ranges_from_the_fermi_level": {"−1.5 to 0 eV": 0.7, "−0.3 to 0 eV": 0.14, "0 to 0.3 eV": 0.048, "0 to 1.5 eV": 0.17}, "shares_at_the_fermi_level_percent": {"S 3p": 51, "Cu 3d": 38, "As 4s": 5, "As 4p": 1, "the rest": 5}, "states_at_the_fermi_level_per_eV_per_atom_of_its_element": {"Cu 3d": 0.033, "As 4s": 0.014, "As 4p": 0.002, "S 3p": 0.034}}, "ground_state": {"method": "r²SCAN", "program": "our DFT code", "energy_above_hull_meV_per_atom": 22, "magnetic_order": "none"}, "notes_on_the_results": {"notes": ["Part of As 4p lies far down, among the s bands, which pull its lower mark down to −14.5 eV, and can pull its centre too, which comes out at −7.36 eV, so neither is given as a value.", "Within 1.5 eV of the Fermi level the density of states, per eV and atom and averaged over about 0.1 eV, is highest (1.21) at −1.35 eV. It stays above half of that from −2.83 to −0.43 eV. Unaveraged, it is under 0.002, as in a gap or a very light band, from about +1.02 to +1.53 eV."]}, "run_times": {"this_property": ["Our DFT code, r²SCAN single point with density of states (8 atoms, 8×8×8 k-mesh, 14×14×14 k-mesh for the density of states): 23 s on 16 vCPUs (Intel Xeon)."]}}